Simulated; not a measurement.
{"formula": "YbPtGe", "space_group": "Pnma", "property": "electric field gradients and quadrupole couplings", "method": {"name": "r²SCAN", "program": "dft", "known_error": "These runs use's own PAW data, which differ from the ground state's."}, "notes": ["The gradients are for atoms at rest. Vzz is the tensor's principal value of largest size. A coupling is the size of eQVzz/h, for the isotope's tabulated quadrupole moment Q (Stone, IAEA, INDC(NDS)-0833, 2021).", "Spin–orbit coupling is left out, which can move the gradients at and beside Yb and Pt. In our tests it moved some heavy elements' by next to nothing, and Bi's in Bi₂Se₃ by over half.", "We haven't compared a gradient at Pt with measurement, so the known error doesn't cover it.", "The remaining notes are on the crystal's structure and ground state.", "A real form can lie above another if it is made at high pressure or temperature. DFT can also misrank two forms, as r²SCAN puts rutile above anatase, and hcp Co above bcc.", "r²SCAN binds trivalent Yb too weakly, by about 0.6 eV for each Yb atom beyond its usual error, and divalent YbCl₂ by 0.4, in our tests against measurement. It also puts Yb's filled 4f levels too high, which narrows the gap of a compound of divalent Yb or closes it."], "caution": "Some of these results are doubtful; see the notes after them.", "values": {"sites": {"Yb": {"Vzz_1e21_V_per_m2": null}, "Pt": {"Vzz_1e21_V_per_m2": 20.0, "asymmetry": 0.18, "Vzz_axis": "towards a neighbouring Ge"}, "Ge": {"Vzz_1e21_V_per_m2": 8.71, "asymmetry": 0.06, "isotope": "73Ge", "quadrupole_coupling_size_MHz": 41.3, "highest_NQR_line_MHz": 6.88}}}, "structure": {"cell": {"a": 7.008, "b": 4.374, "c": 7.481}, "sites": [["Yb", "4c", 0.0051, 0.25, 0.2027], ["Pt", "4c", 0.2965, 0.25, 0.913], ["Ge", "4c", 0.1885, 0.25, 0.5859]], "relaxed_in": "r²SCAN", "starting_structure": "a calculated one from the Materials Project"}, "ground_state": {"method": "r²SCAN", "program": "dft", "energy_above_hull_meV_per_atom": 6, "magnetic_order": "none"}, "notes_on_the_results": {"notes": ["In 10²¹ V/m², Vzz comes out as +3.44 (asymmetry 0.45) at Yb. That isn't given as a value, since the f shell may be partly filled, and this calculation can't be relied on for which of its orbitals are filled.", "By Löwdin's projections in the DFT code, Pt's d orbitals hold 8.96 electrons, and dxy + dx²−y² − (dxz + dyz)/2 − dz² is −0.03, with z along the axis of Vzz. These counts move charge from anions to cations, so they compare only between sites with like neighbours, and to about 0.03 electron. A positive imbalance makes Vzz more positive, but uneven p orbitals, which aren't counted, often outweigh it.", "The gradient at Pt is what is left of large parts that cancel.", "At Ge, a coarser mesh of k-points may change the gradient by up to a quarter, or by 0.04 × 10²¹ V/m² where it is small.", "The remaining notes are on the crystal's structure and ground state.", "The crystal lies 6 meV per atom above another structure of this formula, one built by analogy with a form of SmPtGe, in space group Pmmn."]}, "run_times": {"this_property": ["r²SCAN single point with electric field gradients (12 atoms, 840 k-points): 10 min on 4 vCPUs (Intel Xeon).", "r²SCAN single point with electric field gradients on a coarser k-mesh as a check (12 atoms, 400 k-points): 78 s on 4 vCPUs (Intel Xeon).", "r²SCAN single point (12 atoms, 384 k-points): 93 s on 4 vCPUs (AMD EPYC).", "Together these used 51 vCPU-minutes."]}}